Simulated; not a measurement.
{"material": "amorphous Ge₅₀Pb₅₀ oxide", "nominal_atomic_percent": {"Ge": 20.0, "O": 60.0, "Pb": 20.0}, "how_its_cells_were_made": "The learned potential PET-MAD-S 1.6 cooled 6 melts of about 100 atoms (starting temperature 3500 to 3800 K) at 77 to 84 K/ps, with its pressure corrected to DFT's, to 45% of their starting temperature, and then to 300 K in a few ps. VASP, in r²SCAN+rVV10 without spin, then relaxed each glass's atoms and volume at 0 K. Springs kept the hot anions from pairing. So fast a quench leaves more disorder than a real glass has, and the composition may really crystallise or unmix.", "cell": "Number 3 of 6. One cell's values scatter about the glass's.", "atoms_in_the_cell": {"Ge": 20, "O": 60, "Pb": 20}, "structure": {"method": "A learned potential's quench, last relaxed in r²SCAN+rVV10 by our DFT code.", "cubic_cell_side_angstrom": 11.813, "positions_angstrom": {"Ge": [[8.96, 1.45, 10.85], [0.86, 10.42, 0.41], [3.49, 4.48, 7.54], [3.67, 1.56, 6.26], [6.46, 7.02, 8.03], [0.11, 0.05, 9.8], [1.57, 7.54, 11.43], [5.02, 7.37, 5.16], [6.45, 3.33, 1.35], [7.83, 9.76, 9.01], [10.88, 8.98, 9.73], [2.67, 2.08, 2.43], [4.36, 11.7, 3.71], [0.03, 0.0, 3.3], [8.98, 4.97, 7.35], [10.97, 7.45, 6.75], [0.85, 2.6, 8.52], [4.05, 6.05, 9.9], [11.25, 6.09, 1.14], [2.6, 7.24, 7.07]], "O": [[9.43, 2.89, 11.69], [8.14, 11.12, 7.95], [1.99, 1.42, 5.84], [0.38, 7.88, 10.12], [7.81, 5.96, 8.24], [10.38, 0.83, 9.96], [3.36, 7.46, 10.9], [7.76, 4.52, 1.45], [2.72, 6.13, 8.64], [9.59, 4.09, 8.76], [0.17, 4.6, 1.72], [8.45, 3.75, 6.25], [5.44, 7.19, 9.47], [4.74, 1.19, 4.86], [5.18, 4.38, 1.99], [1.45, 5.75, 11.29], [11.58, 2.89, 7.21], [4.73, 4.66, 8.8], [4.77, 6.23, 3.87], [5.5, 6.53, 6.66], [10.03, 6.5, 2.35], [4.17, 4.96, 11.29], [2.58, 2.89, 0.88], [0.42, 3.19, 10.1], [6.49, 10.33, 9.98], [7.93, 1.87, 9.52], [3.75, 0.69, 2.24], [0.9, 7.54, 6.56], [8.63, 10.86, 4.71], [3.44, 8.04, 5.6], [8.34, 0.22, 0.13], [10.28, 5.86, 6.51], [7.19, 8.6, 7.82], [10.27, 8.44, 5.49], [10.36, 8.07, 8.27], [1.06, 1.46, 2.86], [6.03, 2.55, 11.65], [3.04, 3.27, 3.63], [4.32, 3.18, 6.56], [1.11, 0.85, 8.63], [7.71, 6.1, 3.87], [3.0, 8.73, 8.02], [11.11, 9.9, 11.57], [5.89, 11.04, 3.23], [10.37, 11.73, 2.24], [0.57, 7.5, 1.16], [6.65, 1.92, 2.37], [2.43, 3.29, 8.29], [6.3, 8.48, 4.72], [11.71, 10.35, 8.96], [9.13, 9.28, 10.15], [2.09, 9.3, 11.75], [10.99, 1.03, 4.59], [1.08, 0.08, 11.28], [1.05, 10.7, 2.1], [10.43, 5.81, 11.39], [3.2, 10.62, 4.43], [0.3, 10.49, 4.47], [2.91, 5.55, 6.28], [3.95, 0.24, 7.37]], "Pb": [[9.22, 10.17, 0.93], [4.0, 9.39, 9.9], [0.04, 5.46, 9.53], [6.26, 6.44, 2.14], [5.2, 3.89, 4.35], [2.77, 5.14, 1.45], [4.0, 2.87, 10.62], [9.39, 2.05, 7.52], [0.59, 2.94, 4.99], [10.4, 10.72, 6.1], [8.86, 1.02, 3.65], [2.18, 10.75, 6.75], [1.78, 8.98, 3.66], [6.03, 0.28, 0.96], [11.76, 2.67, 0.51], [6.28, 0.51, 8.79], [8.76, 8.09, 3.78], [9.2, 4.62, 3.31], [6.58, 10.53, 5.53], [8.45, 4.76, 10.79]]}}, "density": {"method": "The volume that VASP's r²SCAN+rVV10 gave after the learned potential's quench.", "known_error": "It was 4% from the measured density (root mean square) in 45 oxide glasses and dense films.", "g_per_cm3": 6.6}, "thermal_conductivity": {"method": "Calculated by the harmonic theory of Allen and Feldman, in r²SCAN+rVV10 without spin, by our plane-wave PAW DFT code. That relaxed the cell's atoms again at its volume, to 0.003 eV/Å, and found its force constants by perturbation theory, at 500 eV and Γ. They were interpolated to 4×4×4 wavevectors, with the long-ranged forces of the Born charges. A mode's diffusivity sums its couplings to the others by the heat flux, and we gave that sum's delta function a Gaussian's standard deviation of 0.89 meV, which is four spacings of the lower half of the modes. The modes have Bose–Einstein statistics, and the structure is frozen at every temperature. Anharmonicity, the long free paths of sound waves, any electrons' heat and a film's interfaces are left out.", "known_error": "It usually reads low, and it failed its check on films. For about 55 bulk oxide glasses at room temperature, it gave a median 0.8 of the measured value, and 0.65 to 1.1 for eight in ten. About a quarter of those were measured as diffusivities, which we multiplied by our own heat capacities. For 19 oxide and nitride films the median was 0.8 too, but that range was 0.5 to 1.6, and it predicted the changes between one laboratory's films no better than assuming none. In–Zn and In–Ga–Zn oxides read 0.45 to 0.75, and no oxide of Hf or Zr could be checked. Other temperatures are nearly unchecked, and the cold values can be much lower still, as Si₃N₄'s was at 100 K.", "cautions": ["Some of these results are doubtful; see the notes after them."], "at_300_k_w_per_m_k": 0.396, "along_x_y_and_z_at_300_k_w_per_m_k": [0.435, 0.406, 0.347], "by_temperature_w_per_m_k": {"100 K": 0.24, "150 K": 0.304, "200 K": 0.347, "250 K": 0.376, "300 K": 0.396, "400 K": 0.421, "500 K": 0.435, "600 K": 0.444}, "notes_on_the_results": {"cautions": ["In this cell, some interpolated modes away from Γ are imaginary, and are left out."]}}, "dielectric_response": {"method": "Perturbation theory in r²SCAN+rVV10 by our DFT code, on a shifted 2×2×2 mesh, with the ions' part from the harmonic modes at Γ. One soft mode can dominate that part in a cell.", "known_error": "These weren't themselves checked against measurements. In 356 oxide cells both constants were a median 2% above those of a method in VASP, whose static constant erred by about 25% against measured oxides. That one was 1.6 to 1.8 times too high for five of nine films with much La or Zr, and only 0.4 to 0.6 of the four highest measured constants, those of Nb₂O₅, SrTa₂O₆, LaLuO₃ and a bismuth borate.", "electronic_dielectric_constant": 4.0, "static_dielectric_constant": 14.9, "mean_born_charges_e": {"Ge": 3.47, "O": -2.11, "Pb": 2.87}}, "run_times": ["r²SCAN+rVV10 relaxation, perturbation theory with a field and Allen–Feldman sums in our DFT code (100 atoms): 590 s on 16 vCPUs (AMD EPYC)."]}